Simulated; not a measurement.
{"formula": "CaC2O4", "space_group": "Pmna", "property": "Bader charges", "method": {"name": "r²SCAN, with Bader's analysis of the density", "program": "our DFT code", "known_error": "In our tests on over 100 crystals, our DFT code's and VASP's mean charges of an element differed by 0.01 e in the median, and by about 0.3 e at most, in perchlorates, where our DFT code's match a calculation with all the electrons."}, "notes": ["A Bader charge is not an oxidation state: in a salt it's usually smaller, and in an alloy it also counts how the atoms share the space.", "Our own script averages the atoms' charges, and gives any maximum of the density on a bond between two like atoms of a non-metal or metalloid to those atoms.", "The remaining notes are on the crystal's structure and ground state.", "The gap in r²SCAN is typically 20 to 30% too narrow, by our tests."], "caution": "The crystal's structure or ground state is in some doubt; see the notes after the results.", "structure": {"cell": {"a": 7.375, "b": 6.198, "c": 9.56}, "sites": [["Ca", "4h", 0, 0.0911, 0.1797], ["C", "4e", 0.3943, 0, 0], ["C", "4h", 0, 0.4335, 0.9307], ["O", "4h", 0, 0.2311, 0.9459], ["O", "4h", 0, 0.4667, 0.182], ["O", "8i", 0.1815, 0.0502, 0.3872]], "relaxed_in": "r²SCAN", "starting_structure": "a calculated one from the Materials Project"}, "values": {"mean_charges_e": {"Ca": 1.67, "C": 1.76, "O": -1.3}, "mean_basin_volumes_Å3": {"Ca": 12.1, "C": 5.2, "O": 17.2}}, "ground_state": {"method": "r²SCAN", "program": "our DFT code", "energy_above_hull_meV_per_atom": 70, "magnetic_order": "none"}, "notes_on_the_results": {"notes": ["The basins leave out 16% of the cell, where the density is under 0.001 electrons per bohr³.", "The remaining notes are on the crystal's structure and ground state.", "The crystal's relaxation began in space group P2/m with 28 atoms in the primitive cell, and ended within 0.03 Å of the higher symmetry of space group Pmna.", "Learned potentials relaxed some other structures of this formula and put them higher, and DFT didn't calculate them, so one may still be lower."]}, "run_times": {"this_property": ["Our DFT code, r²SCAN single point with Bader charges (28 atoms, 90 k-points): 12 s on 16 vCPUs (AMD EPYC)."]}}